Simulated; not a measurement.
{"formula": "U2SnS6", "space_group": "C2/m", "property": "band gap", "method": {"name": "HSE06, without phonons or spin–orbit coupling", "program": "dft", "known_error": "We have no test on such magnets, and in our tests on four magnetic dioxides of actinides HSE06 missed the measured gap by 0.3 eV on average."}, "notes": ["Whether the gap is direct is judged in the zone of the magnetic cell, which is twice as large as the crystal's primitive cell and folds its bands.", "Spin–orbit coupling, which is left out, splits a partly filled f shell, and may change this gap markedly.", "The remaining notes are on the crystal's structure and ground state.", "A partly filled 5f shell has several states in r²SCAN, and a calculation can end in one that is up to 0.1 eV per atom above the lowest, with another gap and another ranking of the magnetic orders.", "The ground state's moments on uranium are the spins alone, without the orbital moments that spin–orbit coupling brings. The real moments on uranium, and their order, may be quite different, or they may vanish.", "r²SCAN puts the filled 5f levels of uranium too high and the empty ones too low, so the real gap may be much wider than r²SCAN's.", "r²SCAN+rVV10 can choose the wrong magnetic order, or give one to a crystal that really has none."], "caution": "The crystal's structure or ground state is in some doubt; see the notes after the results.", "structure": {"cell": {"a": 6.991, "b": 11.689, "c": 7.188, "beta": 116.85}, "sites": [["U", "4g", 0, 0.1696, 0], ["Sn", "2c", 0, 0, 0.5], ["S", "4i", 0.2156, 0, 0.2473], ["S", "8j", 0.2148, 0.176, 0.7827]], "relaxed_in": "r²SCAN+rVV10", "starting_structure": "a calculated one from the Alexandria database"}, "values": {"band_gap_eV": 1.52, "gap_type": "indirect, but nearly direct", "least_direct_gap_eV": 1.55, "band_gap_with_spin_orbit_eV": null}, "ground_state": {"method": "r²SCAN+rVV10", "program": "dft", "energy_above_hull_meV_per_atom": 152, "band_gap_eV": 0.92, "band_gap_with_spin_orbit_eV": 0.79, "magnetic_order": "antiferromagnetic", "kind_of_order_is_decided_in_this_method": false}, "notes_on_the_results": {"notes": ["HSE06 with spin–orbit coupling isn't set up here for magnets. The change that the coupling makes in r²SCAN+rVV10 would leave a gap of 1.39 eV, but what it does to this partly filled shell there needn't hold in HSE06.", "The remaining notes are on the crystal's structure and ground state.", "Its orders lie further apart than couplings of spins could put them, mostly by their fillings of the 5f orbitals, so the order is in doubt."]}, "run_times": {"this_property": ["HSE06 single point with band energies (18 atoms, 18 k-points, bands at 4 k-points, spin-polarised): 15 min on 16 vCPUs (Intel Xeon).", "HSE06 single point with band energies (18 atoms, 18 k-points, bands at 4 k-points, spin-polarised): 6.1 min on 32 vCPUs (Intel Xeon).", "PBEsol+U single point, 2 runs (18 atoms, 9 k-points, spin-polarised): 26 to 48 s each on 4 vCPUs (Intel Xeon).", "PBEsol+U search for the lowest filling of the orbitals (18 atoms, 9 k-points, spin-polarised, light settings): 40 s on 4 vCPUs (Intel Xeon).", "Together these used 7.5 vCPU-hours."]}}